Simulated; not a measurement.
{"formula": "LaScCu4", "space_group": "P6/mmm", "property": "relaxed structure and formation energy", "method": {"name": "r²SCAN", "program": "dft", "known_error": "On alloys and other crystals with few anions or none in our tests, it missed measured formation enthalpies by 0.05 eV per atom and volumes by 1.5% on average. Its competing phases and elements may have used any of our builds. Put on one zero, their energies agreed within 0.13 meV per atom in nine of ten, but about one magnetic run in fifty ended in another state."}, "notes": ["A learned potential took the relaxation's first steps, and DFT finished it. No distortion of lower symmetry was looked for, except any that an order of spins or orbitals brings, so the crystal may be unstable against one.", "The hull is built from a list of measured and predicted phases of these elements, in the same method. Most of those were relaxed by a learned potential and then loosely by DFT, which in a few left the potential's cell as it was.", "In our tests the cohesive energies of 22 transition metals missed by 0.4 eV per atom on average, and a compound carries its elements' errors in proportion.", "The states at the Fermi level are averaged over about 0.1 eV.", "The formation energy is relative to double hcp La, hcp Sc (ferromagnetic in r²SCAN, unlike the real metal; the moments lower that metal by about 40 meV per Sc atom) and fcc Cu.", "Our list of phases has no other structure of this formula, so none was compared."], "values": {"formation_energy_eV_per_atom": -0.211, "energy_above_hull_meV_per_atom": 9, "cohesive_energy_eV_per_atom": 4.13, "band_gap_eV": 0.0, "states_at_fermi_level_per_eV_per_atom": 0.59, "unenhanced_sommerfeld_coefficient_mJ_per_K2_per_mol_of_atoms": 1.4, "density_g_per_cm3": 6.74, "volume_Å3_per_atom": 17.98, "magnetic_order": "none", "dimensions_of_bonding": 3, "is_polar": false, "nearest_neighbours_Å": {"Cu–Cu": 2.45, "Sc–Cu": 2.8, "La–Cu": 3.23}, "neighbours": {"La": "12 Cu at 3.23 Å and 2 Sc at 3.45 Å", "Sc": "12 Cu at 2.80 Å and 2 La at 3.45 Å", "Cu": "4 Cu (3 at 2.45 and 1 at 2.71 Å), 3 Sc at 2.80 Å and 3 La at 3.23 Å"}, "lowest_mixture_of_other_formulas": [{"formula": "LaCu2", "space_group": "P6/mmm", "share_of_atoms": 0.5, "formation_energy_eV_per_atom": -0.195, "structure_is_from": "the Materials Project"}, {"formula": "ScCu2", "space_group": "I4/mmm", "share_of_atoms": 0.5, "formation_energy_eV_per_atom": -0.245, "structure_is_from": "the Materials Project"}], "energy_above_that_mixture_meV_per_atom": 9}, "structure": {"cell": {"a": 4.247, "c": 6.904}, "sites": [["La", "1a", 0, 0, 0], ["Sc", "1b", 0, 0, 0.5], ["Cu", "4h", "1/3", "2/3", 0.304]], "relaxed_in": "r²SCAN", "before_relaxation": {"source": "a calculated one from the Alexandria database", "space_group": "P6/mmm", "cell": {"a": 4.301, "c": 6.846}, "sites": [["La", "1a", 0, 0, 0], ["Sc", "1b", 0, 0, 0.5], ["Cu", "4h", "1/3", "2/3", 0.3006]]}}, "notes_on_the_results": {"notes": ["The relaxed crystal is itself among the listed phases, one from Alexandria.", "No lower state came from starting with parallel or opposed spins."]}, "run_times": {"relaxation_and_ground_state": ["The learned potential PET-MAD, first guess at the structure, which DFT may not use (6 atoms): 9 s on 4 vCPUs (AMD EPYC).", "r²SCAN single point, 10 runs: from 6 s (6 atoms, 320 k-points, light settings) to 31 s (12 atoms, 160 k-points, spin-polarised, light settings) on 4 vCPUs (AMD EPYC), summing to 2.1 min.", "r²SCAN single point (12 atoms, 256 k-points, spin-polarised, light settings): 15 s on 16 vCPUs (AMD EPYC).", "r²SCAN relaxation (6 atoms, 486 k-points, 5 steps): 19 s on 4 vCPUs (AMD EPYC).", "r²SCAN relaxation (6 atoms, 1,008 k-points, 4 steps): 9 s on 16 vCPUs (AMD EPYC).", "r²SCAN single point with band energies (6 atoms, 486 k-points, bands at 188 k-points): 14 s on 4 vCPUs (AMD EPYC).", "Together these used 18 vCPU-minutes."]}}